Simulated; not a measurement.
{"formula": "Ni3IrGa4", "space_group": "I4/mmm", "property": "magnetic moments under pressure", "method": {"name": "r²SCAN, from cells of slightly less and more volume with the shape and atoms relaxed, at 0 K", "program": "dft", "known_error": "In our tests of r²SCAN on three strongly magnetic metals, the net moment's fall with pressure was within 12% of the measured one in two of them, but three times too small in YFe₂, and in 29 crystals whose d ln m/d ln V was 1 or more, another meta-GGA found no magnetic order in half, and typically differed by a factor of two in the rest."}, "notes": ["The values leave out spin–orbit coupling."], "caution": "The crystal's structure or ground state is in some doubt; see the notes after the results.", "structure": {"cell": {"a": 3.993, "c": 12.576}, "sites": [["Ni", "2a", 0, 0, 0], ["Ni", "4e", 0, 0, 0.2555], ["Ir", "2b", 0, 0, 0.5], ["Ga", "8g", 0, 0.5, 0.1304]], "relaxed_in": "r²SCAN", "starting_structure": "a calculated one from the Alexandria database"}, "values": {"log_moment_slope_with_log_volume": 10.5, "hydrostatic_bulk_modulus_GPa": 186}, "ground_state": {"method": "r²SCAN", "program": "dft", "energy_above_hull_meV_per_atom": 68, "magnetic_order": "ferromagnetic", "kind_of_order_is_decided_in_this_method": false}, "notes_on_the_results": {"notes": ["With 2% less and more volume (steps of 0.02 in ln V), and the shape and atoms relaxed, in the same magnetic order, the pressure changes by +3.89 and −3.54 GPa, which is a bulk modulus of 186 GPa. Each 1% of volume changes a by 0.31% and c by 0.39%.", "The integral of the spin density's size, which is 0.07 μB per atom, changes by −26.24% when squeezed and by +15.93% when stretched, so d ln m/d ln V is 10.54. The net moment changes by −0.104 and +0.062 μB per formula unit.", "The remaining notes are on the crystal's structure and ground state.", "The magnetic order is undecided, since the lowest states are too close to rank with confidence. DFT often gives a metal weak moments that the real one lacks, so this one's may not be real."]}, "run_times": {"this_property": ["r²SCAN relaxation in a fixed cell, 7 runs (8 atoms, 972 k-points, spin-polarised): from 11 s (3 steps) to 63 s (4 steps) on 16 vCPUs, summing to 3.4 min."]}}